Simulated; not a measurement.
{"formula": "Bi4Te5Se", "space_group": "C2/m", "property": "plasma frequency and Fermi velocity", "method": {"name": "r²SCAN+rVV10", "program": "The DFT code and BoltzTraP2 26.3.1", "known_error": "In our tests on 28 metals, its plasma frequencies missed the measured ones by 13% in the median and were mostly too high, most of all in the magnets Fe and FeSn, at 1.7 and 2.6 times the measured."}, "notes": ["BoltzTraP2 interpolated the bands from 1171 irreducible k-points. The sums over the Fermi surface are at 300 K, without spin–orbit coupling. The plasma frequency is Drude's, unscreened. All electrons are taken to have one mean free path λ, which isn't calculated. Correlations that make electrons heavier are left out."], "caution": "Some of these results are doubtful; see the notes after them.", "values": {"plasma_frequency_eV": 0.35, "rms_fermi_velocity_1e5_m_per_s": 2.6, "resistivity_times_mean_free_path_1e-16_ohm_m2": null, "lowest_plasma_frequency_eV": 0.2, "highest_plasma_frequency_eV": 0.44, "resistivity_times_mean_free_path_along_best_axis_1e-16_ohm_m2": 848, "resistivity_times_mean_free_path_along_worst_axis_1e-16_ohm_m2": null}, "structure": {"cell": {"a": 19.264, "b": 4.36, "c": 8.583, "beta": 103.84}, "sites": [["Bi", "4i", 0.1726, 0, 0.5785], ["Bi", "4i", 0.484, 0, 0.2442], ["Te", "2a", 0, 0, 0], ["Te", "4i", 0.3309, 0, 0.6853], ["Te", "4i", 0.3305, 0, 0.1561], ["Se", "2c", 0, 0, 0.5]], "relaxed_in": "r²SCAN+rVV10", "starting_structure": "a calculated one from the Alexandria database"}, "ground_state": {"method": "r²SCAN+rVV10", "program": "dft", "energy_above_hull_meV_per_atom": 99, "magnetic_order": "none"}, "notes_on_the_results": {"notes": ["The plasma frequency is 0.44 eV along b, 0.38 at 9° from c and 0.20 at 9° from the normal to the bc plane, with a root mean square of 0.35.", "The resistivity times λ is 848 × 10⁻¹⁶ Ω m² along b, 936 at 12° from c and 3200 at 12° from the normal to the bc plane, with a harmonic mean of 1200. A product of over 999 isn't given as a value, since it is only rough, and the k-mesh's noise can make it far too low.", "A plasma frequency under 0.2 eV may be mostly the k-mesh's noise.", "In this method it has few carriers, whose number rests on a slight overlap of the bands, so these figures are only rough.", "The remaining notes are on the crystal's structure and ground state.", "The ground state's bands, in r²SCAN+rVV10, touch or overlap only slightly, and that functional can close a real gap.", "Spin–orbit coupling takes the ground state's density of states at the Fermi level from 0.04 to 0.17 per eV per atom."]}, "run_times": {"this_property": ["r²SCAN+rVV10 single point with band energies, 7 runs (10 atoms, 135 k-points): from 12 s (bands at 69 k-points) to 50 s (bands at 1,171 k-points) on 16 vCPUs (AMD EPYC), summing to 2.5 min.", "BoltzTraP2, band interpolation and Boltzmann transport, 4 runs (10 atoms, 5 bands): from 3 s (69 irreducible k-points) to 6 s (1,171 irreducible k-points) on 4 vCPUs (Intel Xeon), summing to 15 s.", "Together these used 41 vCPU-minutes."]}}